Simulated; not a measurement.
{"property": "binding of a point defect to a dislocation", "host": "Si", "host_structure": "diamond-cubic", "dislocation": "30° Shockley partial", "burgers_vector": "1/6⟨112⟩, 2.22 Å long", "line": "⟨110⟩", "glide_plane": "{111}", "form": "glide set, with its core atoms paired along the line", "defect": "Re in place of Si", "series": ["Substitutes for Si, and its vacancy, at the 30° Shockley partial in Si, by defect", "Re in place of Si at the dislocations of Si, by dislocation", "Substitutional Re at the 30° Shockley partial in diamond-cubic elements, by host"], "definition": "The defect's energy in the perfect crystal less that at its best place found at the core, each over the same cell without it, so that a positive value means attraction. The defect is defined by the atoms added and removed, and may take any shape. The main value has the Fermi level at the middle of each method's own gap, and on each side the charge that HSE06 makes stable there, among those found. The cores' own bands keep their filling.", "cell": "A periodic cell of 576 atoms, 15.4 Å long along the line, has two straight dislocations of opposite sign, joined by a ribbon of intrinsic stacking fault. Each lies 18 Å from the nearest other, and the cell was strained to cancel its mean stress, except along the line. One dislocation takes the defect.", "method": "Plane-wave PAW DFT in our DFT code, at 0 K, with no vibrations or spin–orbit coupling. Every run has a cutoff of 330 eV (the middle of its fade, and below the program's default for many elements) and Gaussian smearing of 0.01 eV. r²SCAN relaxed the structures, at its own lattice. The values in HSE06 and a dielectric-dependent r²SCAN hybrid (8.5% exact exchange, which is 1/ε∞ in r²SCAN) are single points on those. Each supercell's energy follows our DFT code's search for lower electronic states, magnetic ones included. The reference is a perfect supercell of 576 atoms with the same length along the line. Forces are under 0.02 eV/Å, at the k-point (¼, ¼, ¼). Charged cells have Kumagai and Oba's correction, with r²SCAN's static permittivity (a mean of 11.7), and the two cells are aligned by the potential at the atoms farthest from the cores. A charge counts only where our own test finds its carriers bound to the defect, and not spread through the cell or along a core. A carrier that only a hybrid's own relaxation would trap is missed.", "search": "At the core the learned potential PET-MAD made 79 relaxations, from unlike sites and from random leaps. At each charge of the main search another learned potential relaxed 59 starts. DFT relaxed 16 structures: the lowest of those and some sites picked for their strain or bonding, and at other charges its own lowest and some with a bond opened. The perfect crystal was searched likewise, with 6 in DFT.", "known_errors": "This kind of calculation missed its small check against measurements. In Si, r²SCAN binds neutral O 44% and neutral B 90% more strongly than measured, and neutral Au 53% more weakly, though measurements average over sites. A weaker check of sites, mostly against images of nitride alloys, passed with 9 of 10: in eight cases in GaN, AlN and diamond (four from one experiment) r²SCAN puts the solute on the observed side of the core, as its size alone would, and in GaN it picks the dislocation that gathers more Al, but not the one that gathers more Mg. Binding energies in other hosts, and the charge levels, are unchecked. In 15 repeats, a cell with 1.8 times the atoms changed r²SCAN's binding by 0.025 eV (3%) on average, and by up to 0.08 eV (20%) for a charged dopant in GaAs. In 5, a longer line changed it by 0.016 eV (1%) on average. In 29 random cases, two searches from different seeds, one twice as wide and neither with exchanges of atoms, gave main values within 0.05 eV in 25. For a vacancy and an interstitial in SiC they differed by 0.6 and 0.7 eV (19 and 66%). In 6 cases the energy at some charge differed by over 0.1 eV, so the other charges and the levels are less sure. On 67 bindings in 14 semiconductors, r²SCAN in VASP differed by 0.024 eV (2%) on average, and at most by 0.18 eV (43%), for Cu in InP. That leaves out five in which VASP ended in another spin state, and those in which it gave no value. In 58 tests of r²SCAN, PBEsol and RPBE on small cells, these settings gave forces within 0.5% of those at 600 eV with the default cores.", "charge": {"at_the_core": -1, "in_the_perfect_crystal": -1}, "binding_energy_eV": {"r²SCAN": 0.32, "HSE06": 0.46, "dielectric-dependent r²SCAN hybrid": 0.35}, "agreement": "All find attraction. They span 0.14 eV, or 37% of their mean size.", "by_charge": {"+1": {"r²SCAN at the core": "7 Si at 2.39–2.85 Å, 2.0 μB", "r²SCAN in the perfect crystal": "9 Si at 2.37–2.89 Å, 0.0 μB, and metastable, as freeing carriers to a band gains 1.17 eV"}, "0": {"r²SCAN at the core": "6 Si at 2.32–2.63 Å, 1.0 μB", "r²SCAN in the perfect crystal": "4 Si at 2.37 Å, 1.0 μB", "binding_eV": {"r²SCAN": 0.38, "HSE06": 0.47}}, "−1": {"r²SCAN at the core": "6 Si at 2.31–2.57 Å, 0.0 μB", "r²SCAN in the perfect crystal": "4 Si at 2.34 Å, 0.0 μB", "binding_eV": {"r²SCAN": 0.32, "HSE06": 0.46}}, "−2": {"r²SCAN at the core": "leaves electrons in a band", "r²SCAN in the perfect crystal": "not calculated"}}, "charge_levels": {"about": "Transitions between the charges that count, in eV above the perfect crystal's valence edge, so with no shallow, hydrogen-like ones. HSE06 has only the charges that r²SCAN makes stable, or nearly so, in or near its gap, at the core or in the crystal. The core's are given only within the window in which the clean core stays neutral, as judged by the clean array's bands and by opening a bond to trap two carriers.", "r²SCAN": {"crystal's_gap": 0.77, "in_the_perfect_crystal": {"0/−1": 0.21}, "window": [0.14, 0.73], "at_the_core": {"0/−1": 0.26}, "binding_eV_with_the_Fermi_level_at_the_window's_ends": [0.38, 0.32]}, "HSE06": {"crystal's_gap": 1.15, "in_the_perfect_crystal": {"0/−1": 0.48}, "window": [0.16, 1.11], "at_the_core": {"+1/0": 0.23, "0/−1": 0.49}, "binding_eV_with_the_Fermi_level_at_the_window's_ends": [0.55, 0.46]}}, "by_place": {"about": "r²SCAN's binding at each unlike place that it relaxed, with the charge 0 there and in the perfect crystal.", "columns": ["x from the core's middle (Å)", "y", "the clean site's volume (% over the crystal's)", "nearest atoms", "binding (eV)"], "rows": [[0.7, 0.6, 1.9, "6 Si at 2.32–2.63 Å", 0.38], [-0.6, 1.2, 1.1, "7 Si at 2.38–2.85 Å", 0.29], [-1.0, 3.7, -5.0, "4 Si at 2.33–2.37 Å", 0.05], [-9.5, -8.8, 0.1, "4 Si at 2.37 Å", 0.01, "between the dislocations"], [-1.8, -0.2, 8.3, "4 Si at 2.38–2.40 Å", -0.04], [1.2, 2.1, 1.1, "8 Si at 2.35–2.69 Å", -0.04]]}, "structures_in_r²SCAN": {"about": "Of the main states. Atoms are given in Å from the guest, with z along the line, and at the core y normal to {111}. The crystal's nearest neighbours are 2.36 Å apart. A Löwdin charge depends on its basis, and suits only a comparison of the two places.", "clean_core": {"period_ang": 7.7, "in_7.70_ang_of_line": {"rings_of_3_4_5_or_7_atoms": {"5": 3}, "atoms_without_their_four_usual_neighbours": {}}, "shortest_and_longest_bonds_ang": {"Si–Si": [2.31, 2.46]}, "least_and_greatest_bond_angle_deg": [90, 126]}, "at_the_core": {"ang_from_the_core's_middle": 0.8, "side": "level with its middle", "clean_site's_Voronoi_volume_percent_over_the_crystal's": 1.9, "clean_site's_neighbours": {"Si": 4}, "electron's_potential_energy_at_the_clean_site_over_the_far_atoms'_eV": 0.03, "nearest_atoms": "6 Si at 2.31–2.57 Å", "ang_off_its_site": 0.85, "host_atoms_that_moved_over_0.3_bonds": 0, "Lowdin_charge_e": 0.02, "moment_added_to_the_cell_muB": 0.0, "charge_correction_eV": 0.06, "atoms": ["Re 0.00 0.00 0.00", "Si 1.14 -0.71 -1.88", "Si -0.82 0.43 2.22", "Si -0.40 2.21 -0.86", "Si -2.31 -0.50 -0.60", "Si 2.43 0.37 0.23", "Si 1.35 -0.61 2.10", "Si 1.09 -2.97 1.84", "Si -2.31 -2.89 -0.42", "Si -1.65 3.37 0.82", "Si 1.08 -3.06 -2.08", "Si 2.76 2.65 0.60", "Si -0.61 2.66 2.77", "Si -3.76 0.12 1.16", "Si 1.62 3.35 -1.29", "Si -2.64 -0.66 3.14", "Si -1.18 -3.72 1.55"]}, "in_the_perfect_crystal": {"nearest_atoms": "4 Si at 2.34 Å", "ang_off_its_site": 0.0, "host_atoms_that_moved_over_0.3_bonds": 0, "Lowdin_charge_e": 0.06, "moment_added_to_the_cell_muB": 0.0, "charge_correction_eV": 0.07, "atoms": ["Re 0.00 0.00 0.00", "Si 1.10 -0.78 1.91", "Si 1.10 -0.78 -1.91", "Si -2.21 -0.78 0.00", "Si 0.00 2.34 0.00", "Si 0.00 0.00 3.85", "Si 0.00 0.00 -3.85", "Si -2.23 -3.14 0.00", "Si 1.11 -3.14 -1.93", "Si 3.33 0.00 -1.93", "Si 1.11 -3.14 1.93", "Si 3.33 0.00 1.93", "Si 2.22 3.15 0.00", "Si -3.34 0.00 -1.92", "Si -3.34 0.00 1.92", "Si -1.11 3.15 -1.92", "Si -1.11 3.15 1.92"]}}, "run_times": ["r²SCAN relaxation of the host alone in the dipole's cell, with a search for lower electronic states, in our DFT code (576 atoms): 293 s on 32 vCPUs (AMD EPYC).", "a search of a defect's sites and shapes, with the learned potential PET-MAD, 2 runs (576 atoms): 231 to 250 s each on 16 vCPUs (AMD EPYC, Intel Xeon).", "r²SCAN relaxation of the defect in the dipole's cell, with a search for lower electronic states, in our DFT code, 16 runs (576 atoms): 44 to 226 s each on one H100.", "relaxations with a learned potential, and not DFT, 7 runs (576 atoms): 4 to 14 s each on one shared H100.", "r²SCAN relaxation of the host after the guest has left, in the dipole's cell, with a search for lower electronic states, in our DFT code, 3 runs (576 atoms): 25 to 34 s each on one H100.", "HSE06 single point of the defect in the dipole's cell, with a search for lower electronic states, in our DFT code, 4 runs (576 atoms): 58 to 92 s each on one H100.", "HSE06 single point of the host alone in the dipole's cell, with a search for lower electronic states, in our DFT code (576 atoms): 46 s on one H100.", "r²SCAN relaxation of carriers that the clean core traps, in the dipole's cell, with a search for lower electronic states, in our DFT code, 2 runs (576 atoms): 335 to 360 s each on 32 vCPUs (AMD EPYC).", "dielectric-dependent r²SCAN hybrid single point of the defect in the dipole's cell, with a search for lower electronic states, in our DFT code (576 atoms): 83 s on one H100.", "dielectric-dependent r²SCAN hybrid single point of the host alone in the dipole's cell, with a search for lower electronic states, in our DFT code (576 atoms): 57 s on one H200.", "r²SCAN relaxation of the host alone in the perfect supercell, with a search for lower electronic states, in our DFT code (576 atoms): 321 s on 32 vCPUs (AMD EPYC).", "r²SCAN relaxation of the defect in the perfect supercell, with a search for lower electronic states, in our DFT code, 6 runs (576 atoms): 45 to 220 s each on one H100.", "HSE06 single point of the defect in the perfect supercell, with a search for lower electronic states, in our DFT code, 2 runs (576 atoms): 59 to 275 s each on one H100.", "HSE06 single point of the host alone in the perfect supercell, with a search for lower electronic states, in our DFT code (576 atoms): 47 s on one H100.", "dielectric-dependent r²SCAN hybrid single point of the defect in the perfect supercell, with a search for lower electronic states, in our DFT code (576 atoms): 73 s on one H100.", "dielectric-dependent r²SCAN hybrid single point of the host alone in the perfect supercell, with a search for lower electronic states, in our DFT code (576 atoms): 56 s on one H200."]}